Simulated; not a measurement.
{"formula": "Sr4Y2Cu4Fe2O15", "space_group": "Fmmm", "property": "relaxed structure and formation energy", "method": {"name": "r²SCAN+U (U = 3 eV on Cu and 2.5 eV on Fe)", "program": "dft", "known_error": "On oxides, oxysalts and halides of mono- and divalent Cu in our tests, each left out of the fit of its elements' energies, it missed measured formation enthalpies by 0.02 eV per atom on average. Its competing phases and elements may have used any of our builds. Put on one zero, their energies agreed within 0.13 meV per atom in nine of ten, but about one magnetic run in fifty ended in another state."}, "notes": ["A learned potential took the relaxation's first steps, and DFT finished it. No distortion of lower symmetry was looked for, except any that an order of spins or orbitals brings, so the crystal may be unstable against one.", "The hull is built from a list of measured and predicted phases of these elements, in the same method. Most of those were relaxed by a learned potential and then loosely by DFT, which in a few left the potential's cell as it was.", "The energies of the metals with a U, and of O₂, F₂ and Cl₂, each have a shift that is fitted to measured formation enthalpies.", "A label such as O1 counts that element's sites, in the structure's order.", "In our tests on ten oxides and oxychlorides of divalent Cu, the gap in r²SCAN with a U missed measured ones by 0.4 eV on average, and was from 1.0 too narrow to 0.4 too wide.", "r²SCAN+U can choose the wrong magnetic order, or give one to a crystal that really has none.", "Where Cu is beyond divalent, the gap and the moments can be false: r²SCAN with a U gave both to LaCuO₃, whose films are paramagnetic metals (Wang et al., arXiv:2504.07369, 2025)."], "caution": "Some of these results are doubtful; see the notes after them.", "structure": {"cell": {"a": 7.678, "b": 7.689, "c": 22.351}, "sites": [["Sr", "16m", 0, 0.2422, 0.0925], ["Y", "8c", 0, 0.25, 0.25], ["Cu", "16n", 0.2479, 0, 0.3232], ["Fe", "8g", 0.2421, 0, 0], ["O", "4a", 0, 0, 0], ["O", "8e", 0.25, 0.25, 0], ["O", "8i", 0, 0, 0.18], ["O", "8i", 0, 0, 0.309], ["O", "16j", 0.25, 0.25, 0.1857], ["O", "16n", 0.2143, 0, 0.4206]], "relaxed_in": "r²SCAN+U (U = 3 eV on Cu and 2.5 eV on Fe)", "before_relaxation": {"source": "a calculated one from the Materials Project", "space_group": "Fmmm", "cell": {"a": 7.698, "b": 7.788, "c": 22.66}, "sites": [["Sr", "16m", 0, 0.2436, 0.0898], ["Y", "8c", 0, 0.25, 0.25], ["Cu", "16n", 0.2471, 0, 0.325], ["Fe", "8g", 0.2431, 0, 0], ["O", "4a", 0, 0, 0], ["O", "8e", 0.25, 0.25, 0], ["O", "8i", 0, 0, 0.1803], ["O", "8i", 0, 0, 0.307], ["O", "16j", 0.25, 0.25, 0.1859], ["O", "16n", 0.2072, 0, 0.4183]]}}, "values": {"formation_energy_eV_per_atom": -2.243, "energy_above_hull_meV_per_atom": 36, "band_gap_eV": 0.28, "density_g_per_cm3": 5.71, "volume_Å3_per_atom": 12.22, "magnetic_order": "antiferromagnetic", "kind_of_order_is_decided_in_this_method": true, "net_moment_μB_per_formula_unit": 0.0, "dimensions_of_bonding": 3, "is_polar": false, "nearest_neighbours_Å": {"Fe–O": 1.81, "Cu–O": 1.93, "Y–O": 2.33, "Sr–O": 2.59}, "neighbours": {"Sr": "11 O at 2.59 to 2.96 Å", "Y": "8 O (2 at 2.33, 4 at 2.40 and 2 at 2.48 Å) [YO₈ cube]", "Cu": "5 O (3 at 1.93, 1 at 1.94 and 1 at 2.19 Å) [CuO₅ square pyramid]", "Fe": "5 O (2 at 1.81, 1 at 1.86 and 2 at 1.92 Å) [FeO₅ square pyramid]", "O1 and O2": "2 Fe at 1.86 to 1.92 Å (180° apart) and 4 Sr at 2.78 to 2.82 Å", "O3, O4 and O5": "2 Cu at 1.93 to 1.94 Å (161 to 176° apart), 2 Y at 2.33 to 2.48 Å and 2 Sr at 2.70 to 2.96 Å", "O6": "1 Fe at 1.81 Å, 1 Cu at 2.19 Å (Fe–O–Cu 163°) and 4 Sr (2 at 2.59 and 2 at 2.89 Å)"}, "shortest_distances_of_other_pairs_Å": {"Y–Cu": 3.16, "Cu–Cu": 3.27, "Sr–Cu": 3.28, "Sr–Fe": 3.35, "Sr–Y": 3.52, "Fe–Fe": 3.72, "Sr–Sr": 3.72, "Y–Y": 3.84, "Cu–Fe": 3.95}, "lowest_mixture_of_other_formulas": [{"formula": "Sr2FeO4", "space_group": "I4/mmm", "share_of_atoms": 0.518, "formation_energy_eV_per_atom": -2.517, "structure_is_from": "the Materials Project"}, {"formula": "CuO", "space_group": "C2/c", "share_of_atoms": 0.296, "formation_energy_eV_per_atom": -0.813, "structure_is_from": "the Materials Project"}, {"formula": "Y2O3", "space_group": "Ia-3", "share_of_atoms": 0.185, "formation_energy_eV_per_atom": -3.96, "structure_is_from": "the Materials Project"}], "energy_above_that_mixture_meV_per_atom": 36}, "notes_on_the_results": {"notes": ["Through its 11 O, Sr shares faces with 5 Sr, 1 Y, 4 Cu and 2 Fe, edges with 2 Fe, and corners with 7 Sr and 4 Y. Through its 8 O, Y shares faces with 2 Sr, edges with 4 Y and 8 Cu, and corners with 8 Sr. Through its 5 O, Cu shares faces with 4 Sr, edges with 4 Y, and corners with 4 Cu (Cu–O–Cu 161 to 176°) and 1 Fe. Through its 5 O, Fe shares faces with 4 Sr, edges with 4 Sr, and corners with 2 Cu and 3 Fe (Fe–O–Fe 180°).", "The formation energy is relative to fcc Sr (ferromagnetic in r²SCAN, unlike the real metal; the moments lower that metal by about 8 meV per Sr atom), hcp Y (ferromagnetic in r²SCAN, unlike the real metal; the moments lower that metal by about 40 meV per Y atom), Cu's fitted energy, Fe's fitted energy and O₂'s fitted energy.", "No other structure of this formula was found to lie lower.", "Occupations of the d shells' natural orbitals, out of 1 for each spin, with U = 3 eV on Cu and 2.5 eV on Fe: Cu, majority 1.00 × 3, 0.98, 0.97 and minority 1.00 × 3, 0.95, 0.43; Fe, majority 0.99 × 3, 0.97, 0.71 and minority 0.38, 0.32, 0.24, 0.18, 0.14.", "The electrons with a U may settle in several states, and this is the lowest that a search found in this cell.", "Whether the band gap is direct is left open, since the calculated cell is nearly 2 copies of a smaller one, whose bands it folds together."]}, "run_times": {"relaxation_and_ground_state": ["The learned potential PET-OMat, first guess at the structure, which DFT may not use (27 atoms): 14 s on 4 vCPUs (AMD EPYC).", "r²SCAN+U single point, 5 runs (27 atoms, spin-polarised): from 27 s (25 k-points) to 36 s (25 k-points, light settings) on 4 vCPUs (AMD EPYC), summing to 2.7 min.", "r²SCAN+U single point, 32 runs (spin-polarised): from 18 s (27 atoms, 72 k-points, light settings) to 87 s (54 atoms, 64 k-points) on 16 vCPUs (AMD EPYC), summing to 19 min.", "r²SCAN+U search for the lowest filling of the orbitals, 2 runs (27 atoms, 9 k-points, spin-polarised, light settings): 27 to 92 s each on 4 vCPUs (AMD EPYC).", "r²SCAN+U relaxation, 6 runs (spin-polarised): from 51 s (27 atoms, 135 k-points, 6 steps) to 3.0 min (54 atoms, 64 k-points, 9 steps) on 16 vCPUs (AMD EPYC), summing to 11 min.", "r²SCAN+U single point (27 atoms, 72 k-points, light settings): 44 s on 4 vCPUs (AMD EPYC).", "r²SCAN+U single point with band energies, 2 runs (27 atoms, 128 k-points, spin-polarised): 69 s (bands at 18 k-points) and 86 s (bands at 77 k-points) on 16 vCPUs.", "Together these used 9.1 vCPU-hours."]}}